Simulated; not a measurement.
{"formula": "BiSbO4", "space_group": "Cmcm", "property": "Mössbauer parameters", "of": {"nucleus": "121Sb"}, "method": {"name": "r²SCAN", "program": "dft", "known_error": "In our tests its isomer shifts missed 16 measured ones by 0.5 mm/s on average, and its quadrupole couplings missed 83 measured ones of various elements, three of them Sb's, by 10% in the median."}, "notes": ["The parameters are for atoms at rest. Velocities are for the γ ray of 37.13 keV. The coupling is eQVzz, for the ground level's tabulated quadrupole moment Q of −543 mb (Stone, IAEA, INDC(NDS)-0833, 2021).", "The isomer shift is against InSb, from the density at the nucleus by a straight line that is fitted to the measured shifts of 16 sites. In our tests that line put InSb itself at +0.47 mm/s, and not at zero. How well it ranks similar crystals hasn't been tested.", "Spin–orbit coupling is left out, which can move the gradients at and beside Bi and Sb. In our tests it moved some heavy elements' by next to nothing, and Bi's in Bi₂Se₃ by over half."], "caution": "The crystal's structure or ground state is in some doubt; see the notes after the results.", "structure": {"cell": {"a": 3.937, "b": 14.983, "c": 5.556}, "sites": [["Bi", "4c", 0, 0.3125, 0.25], ["Sb", "4c", 0, 0.0873, 0.25], ["O", "4a", 0, 0, 0], ["O", "4c", 0, 0.6028, 0.25], ["O", "8f", 0, 0.1891, 0.0123]], "relaxed_in": "r²SCAN", "starting_structure": "a calculated one from the Open Quantum Materials Database"}, "values": {"sites": {"Sb": {"isomer_shift_mm_per_s": 9.2, "quadrupole_coupling_mm_per_s": -1.34, "Vzz_1e21_V_per_m2": 3.06, "asymmetry": 0.63, "Vzz_axis": "along a (towards a neighbouring O)"}}}, "ground_state": {"method": "r²SCAN", "program": "dft", "energy_above_hull_meV_per_atom": 82, "magnetic_order": "none"}, "notes_on_the_results": {"notes": ["By Löwdin's projections, Sb's valence shell holds 0.95 s and 1.76 p electrons, of which the p orbital along the axis of Vzz holds 0.59 electrons, and the two across it 0.59 each on average. These counts move charge from anions to cations, so they compare only between sites with like neighbours, and to about 0.03 electron. In our tests an imbalance of under 0.2 electron followed the gradient poorly. In a few test crystals an s electron was worth about −19 mm/s of shift, and a p electron +1.", "The remaining notes are on the crystal's structure and ground state.", "The crystal lies 82 meV per atom above another structure of this formula, a measured one (COD 1558107) in space group C2/c.", "Without spin–orbit coupling, a wide gap in r²SCAN of an oxide of Bi is typically within about 10% of the measured edge of absorption."]}, "run_times": {"this_property": ["r²SCAN single point with electric field gradients (12 atoms, 240 k-points): 17 s on 4 vCPUs (Intel Xeon).", "r²SCAN single point (12 atoms, 240 k-points): 27 s on 4 vCPUs (Intel Xeon).", "Together these used 2.9 vCPU-minutes."]}}